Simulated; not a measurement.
{"subject": "A step of wet etching: the Si–B bond of SiH₂(OH)–BH₃⁻, attacked in water by F⁻ with NH₄⁺, with 3 further water molecules", "context": "The cluster is a free molecule that stands for one site of boron-doped silicon, with no lattice to hold it. The etchant is met in ammonium fluoride. Clusters and etchants are crossed systematically, so this needn't be a workable etch, and one step's rate isn't a film's etch rate.", "cluster_smiles": "O[SiH2:1][BH3-:2]", "etchant_smiles": "[F-:3].[NH4+]", "numbered_atoms": "1 is the centre, 2 leaves it, and 3 or an atom like it attacks. Protons on N, O, S and halogens are free to move, so the names are of the starting forms.", "total_charge": -1, "method": {"search": "A learned potential (OrbMol-v2), with a correction for the solvent that we fitted to DFT, searched at random for the complexes, intermediates and saddles, with protons passing directly or by way of the other molecules. It kept only paths on which the named etchant breaks the named bond, though a water may bind the centre too, and which leave the cluster's other bonds whole. So an attack by another of the molecules, on another bond or on a capping group may be faster. Most of that search ran on a quicker network that we taught to copy the potential, which then refined the lowest. All structures are closed shells, so no path by way of radicals, or of the solid's own electrons and holes, was searched.", "structures_and_vibrations": "B3LYP-D4 in PySCF, in a C-PCM continuum of water with SMD's radii (but at least 2 Å for metals), then converged the lowest candidates, followed each saddle downhill to both its ends by relaxations in short steps, and gave the vibrations, by differences of its forces. Its basis is def2-SVP on H to F, and def2-TZVP on heavier atoms without the main groups' f functions, with diffuse functions on N, chalcogens and halogens. Every structure, vibration and energy here is from DFT or beyond. ", "energies": "Final energies are single points by PySCF, in the def2-TZVPD basis with density fitting, in SMD's continuum of water at 25 °C, with SMD18's radii for Br and I and at least 2 Å for each metal. Elements past Kr have def2's scalar-relativistic core potentials, and there is no other relativity, no spin–orbit coupling and no counterpoise correction. The second continuum is C-PCM, with 1.2 times the van der Waals radii (1.32 Å for H, and at least 2.4 Å for metals) and no surface tensions. The values in a vacuum are on the same structures. There most ions with two or more negative charges don't bind their last electrons, which only the basis holds in. CCSD(T) is a composite estimate of its basis limit in a vacuum, with ωB97M-V's solvation energy added: Hartree–Fock in quadruple zeta, MP2's correlation extrapolated from triple and quadruple zeta (both by PySCF), and Psi4's DLPNO-CCSD(T) less its local MP2 in triple zeta, with its normal cut-offs, but for a tight one on pairs and looser ones on triples. The bases are jun-cc-pV(n+d)Z for H, B to F and Al to Cl, cc-pwCVnZ for the d block, and aug-cc-pwCVnZ less its highest diffuse shell for the heavier p block, with core potentials from Cu on. The d block's outer cores and the heavier p block's d shells are correlated, and other cores are frozen. On 14 small reactions of ours, the local approximation was 0.014 eV (0.6% of their mean size) from canonical CCSD(T) on average, and at most 0.04 eV (3%), and bound every complex a little too weakly.", "charges_and_bond_orders": "Charges, Wiberg's bond orders (both in intrinsic atomic orbitals) and frontier levels are ωB97M-V's in SMD. Atoms are numbered by their lines in that point's own structure, and angles are in degrees.", "free_energies": "A free energy adds to each method's energy the zero-point and thermal terms of a rigid rotor and harmonic oscillator, with Grimme's free-rotor entropy for soft modes, at 1 mol/L. Each state is the lowest arrangement that was found for it, with no symmetry number or entropy of conformers, so values are for one bond. Changes of conformer and of hydrogen bonds, the moves of protons away from an intermediate's centre or within the reactants' and products' complexes, and a metal's uptake of water are all taken to be fast.", "barriers_and_rates": "The barrier is the largest rise in free energy along the path, from the separate reactants, their complex, or any intermediate that is reached before that rise's top. B3LYP-D4, with estimated thermal terms, judges which minima off the path are so reached. But where such a minimum seemed deep enough to raise the barrier, and its way in lay within about 30 kJ/mol of that top, ωB97M-V at 25 °C settles it for all methods. Every method's barrier is along the path that is lowest by ωB97M-V, which needn't be its own lowest. Rates are Eyring's, with no tunnelling or recrossing. The continuum is that of pure water at 25 °C at every temperature, which is a rough stand-in for a hot or concentrated bath, and its own entropy is counted in the energy. Bringing molecules together costs a gas's entropy here, so a barrier from the separate reactants probably grows too fast with temperature, by roughly 15 kJ/mol in 100 K, and these rates give no reliable activation energy."}, "known_errors": "These calculations missed their check against measurements, in every method. On 31 measured rates of molecules in water, ωB97M-V's barriers are 13 kJ/mol (17%) off on average, which is over a hundredfold in rate. It orders 49 of 53 clearly different pairs of molecules' rates rightly, but its differences are about as far off as the measured ones are large. Against 19 etch rates of Si, Ge and their compounds, each taken as one site's barrier, it's 27 kJ/mol (30%) off, and orders only 16 of 21 clear pairs rightly, so it doesn't predict selectivities. Its 22 activation energies are 30 kJ/mol (51%) too low on average. No molecule tested an oxidation, fluoride's attack on Si, or any bond of Si or Ge but Si–O, and nothing tested HfO₂, ZrO₂, a low-k film or any III–V compound but AlN. In our own tests, three new searches in place of the one, with an earlier and less thorough way of following them up, moved 102 barriers by 4 kJ/mol (6%) on average, 13 of them by over 10, and by at most 26. Converging and vibrating the structures again in a triple-zeta basis on every atom moved 21 smaller cases' barriers by 1.2 kJ/mol (1.4%) on average, and by at most 4. The forces leave out the grid's response. Adding it, on a finer grid, moved 34 structures' free energies by 0.3 kJ/mol on average (0.4% of a typical barrier), and by at most 3.", "separate_reactants": {"about": "The zero of every level is the cluster alone at 1 mol/L, and the etchant together with its waters at 1 mol/L, each in the continuum. That leaves out the coming together of F⁻ and NH₄⁺ from a dilute bath, whose free energy is −6 kJ/mol by ωB97M-V at 1 mol/L, from three waters round each. The etchant's waters are arranged as in a further search, for forms with fewer hydrogen bonds, whose softer vibrations lower the free energy. ", "cluster": {"centre": "Si2", "centre's_charge": 0.96, "centre's_neighbours": [{"atoms": "Si2–B1", "group": "BH₃, which leaves", "length_ang": 1.992, "bond_order": 1.02, "charge": -0.78}, {"atoms": "Si2–O3", "group": "OH", "length_ang": 1.71, "bond_order": 0.7, "charge": -0.94, "hydrogen_bonds_accepted": 0, "angle_from_the_leaving_atom": 115}, {"atoms": "Si2–H7", "group": "H", "length_ang": 1.504, "bond_order": 0.9, "charge": -0.21, "angle_from_the_leaving_atom": 117}, {"atoms": "Si2–H8", "group": "H", "length_ang": 1.509, "bond_order": 0.88, "charge": -0.23, "angle_from_the_leaving_atom": 115}], "highest_filled_eV": -8.628, "lowest_empty_eV": 1.025}, "etchant_with_its_waters": {"molecules": "F⁻ + NH₄⁺ + 3 H₂O", "highest_filled_eV": -11.274, "imaginary_modes_counted_as_real_per_cm": ["50i", "33i", "23i", "15i"]}}, "mechanism": "direct: no adduct of the new group was found to lie on the path", "lowest_path_found": [{"point": "the reactants' complex", "molecules": "BSiH₆O⁻ + F⁻ + NH₄⁺ + 3 H₂O", "free_energy_at_25_C_kJ_per_mol": {"ωB97M-V": 36.1, "PBE0-D3(BJ)": 28.8, "r²SCAN-D4": 28.5, "LC-ωPBE-D3(BJ)": 40.0, "CCSD(T)": 39.3, "ωB97M-V in C-PCM": 23.7}, "energy_without_thermal_terms_by_ωB97M-V_kJ_per_mol": -42.3, "centre": "Si2", "centre's_charge": 0.95, "centre's_neighbours": [{"atoms": "Si2–B3", "group": "BH₃, which leaves", "length_ang": 1.997, "bond_order": 1.02, "charge": -0.8}, {"atoms": "Si2–O1", "group": "OH", "length_ang": 1.698, "bond_order": 0.71, "charge": -0.92, "hydrogen_bonds_accepted": 1, "angle_from_the_leaving_atom": 118}, {"atoms": "Si2–H10", "group": "H", "length_ang": 1.511, "bond_order": 0.88, "charge": -0.23, "angle_from_the_leaving_atom": 114}, {"atoms": "Si2–H11", "group": "H", "length_ang": 1.504, "bond_order": 0.91, "charge": -0.21, "angle_from_the_leaving_atom": 115}]}, {"point": "saddle 1", "what": "Between the two ends of its descents, H18 moves from N5 to O6 and H19 moves from O6 to B3.", "unstable_mode_per_cm": "631i", "that_mode_mostly_changes": ["O6–H19", "B3–H19"], "free_energy_at_25_C_kJ_per_mol": {"ωB97M-V": 137.7, "PBE0-D3(BJ)": 125.9, "r²SCAN-D4": 118.8, "LC-ωPBE-D3(BJ)": 139.4, "CCSD(T)": 140.5, "ωB97M-V in C-PCM": 123.1}, "energy_without_thermal_terms_by_ωB97M-V_kJ_per_mol": 72.6, "centre": "Si2", "centre's_charge": 0.99, "centre's_neighbours": [{"atoms": "Si2–B3", "group": "BH₃, which leaves", "length_ang": 2.003, "bond_order": 0.96, "charge": -0.59}, {"atoms": "Si2–O1", "group": "OH", "length_ang": 1.675, "bond_order": 0.74, "charge": -0.93, "hydrogen_bonds_accepted": 1, "angle_from_the_leaving_atom": 118}, {"atoms": "Si2–H10", "group": "H", "length_ang": 1.499, "bond_order": 0.9, "charge": -0.2, "angle_from_the_leaving_atom": 112}, {"atoms": "Si2–H11", "group": "H", "length_ang": 1.494, "bond_order": 0.92, "charge": -0.18, "angle_from_the_leaving_atom": 108}], "other_changing_bonds": [{"atoms": "B3–H19", "length_ang": 1.514, "bond_order": 0.34}, {"atoms": "O6–H19", "length_ang": 1.59, "bond_order": 0.16}]}, {"point": "intermediate 1", "what": "an intermediate with the bond whole", "molecules": "BSiH₇O + F⁻ + NH₃ + 3 H₂O", "free_energy_at_25_C_kJ_per_mol": {"ωB97M-V": 70.2, "PBE0-D3(BJ)": 71.1, "r²SCAN-D4": 62.7, "LC-ωPBE-D3(BJ)": 76.7, "CCSD(T)": 71.9, "ωB97M-V in C-PCM": 58.4}, "energy_without_thermal_terms_by_ωB97M-V_kJ_per_mol": 1.8, "centre": "Si2", "centre's_charge": 1.24, "centre's_neighbours": [{"atoms": "Si2–B3", "group": "BH₄, which leaves", "length_ang": 2.252, "bond_order": 0.34, "charge": -0.34}, {"atoms": "Si2–O1", "group": "OH", "length_ang": 1.631, "bond_order": 0.82, "charge": -0.95, "hydrogen_bonds_accepted": 0, "angle_from_the_leaving_atom": 126}, {"atoms": "Si2–H10", "group": "H", "length_ang": 1.471, "bond_order": 0.89, "charge": -0.18, "angle_from_the_leaving_atom": 99}, {"atoms": "Si2–H11", "group": "H", "length_ang": 1.47, "bond_order": 0.91, "charge": -0.16, "angle_from_the_leaving_atom": 98}]}, {"point": "saddle 2", "what": "Between the two ends of its descents, H18 moves from O7 to N5 and H22 moves from O1 to O7.", "unstable_mode_per_cm": "447i", "that_mode_mostly_changes": ["O1–H22", "O7–H22"], "free_energy_at_25_C_kJ_per_mol": {"ωB97M-V": 81.8, "PBE0-D3(BJ)": 75.3, "r²SCAN-D4": 64.4, "LC-ωPBE-D3(BJ)": 85.5, "CCSD(T)": 85.2, "ωB97M-V in C-PCM": 75.5}, "energy_without_thermal_terms_by_ωB97M-V_kJ_per_mol": 23.7, "centre": "Si2", "centre's_charge": 1.25, "centre's_neighbours": [{"atoms": "Si2–B3", "group": "BH₄, which leaves", "length_ang": 2.339, "bond_order": 0.3, "charge": -0.35}, {"atoms": "Si2–O1", "group": "O", "length_ang": 1.603, "bond_order": 0.93, "charge": -1.02, "hydrogen_bonds_accepted": 2, "angle_from_the_leaving_atom": 127}, {"atoms": "Si2–H10", "group": "H", "length_ang": 1.479, "bond_order": 0.86, "charge": -0.2, "angle_from_the_leaving_atom": 94}, {"atoms": "Si2–H11", "group": "H", "length_ang": 1.475, "bond_order": 0.9, "charge": -0.17, "angle_from_the_leaving_atom": 96}], "other_changing_bonds": [{"atoms": "O1–H22", "length_ang": 1.284, "bond_order": 0.36}, {"atoms": "N5–H18", "length_ang": 1.608, "bond_order": 0.21}, {"atoms": "O7–H18", "length_ang": 1.04, "bond_order": 0.64}, {"atoms": "O7–H22", "length_ang": 1.145, "bond_order": 0.49}]}, {"point": "intermediate 2", "what": "an intermediate with the bond whole", "molecules": "BSiH₆O⁻ + F⁻ + NH₄⁺ + 3 H₂O", "free_energy_at_25_C_kJ_per_mol": {"ωB97M-V": 65.2, "PBE0-D3(BJ)": 63.8, "r²SCAN-D4": 52.7, "LC-ωPBE-D3(BJ)": 71.8, "CCSD(T)": 65.1, "ωB97M-V in C-PCM": 56.7}, "energy_without_thermal_terms_by_ωB97M-V_kJ_per_mol": -10.0, "centre": "Si2", "centre's_charge": 1.25, "centre's_neighbours": [{"atoms": "Si2–B3", "group": "BH₄, which leaves", "length_ang": 2.391, "bond_order": 0.27, "charge": -0.36}, {"atoms": "Si2–O1", "group": "O", "length_ang": 1.583, "bond_order": 1.01, "charge": -1.03, "hydrogen_bonds_accepted": 3, "angle_from_the_leaving_atom": 103}, {"atoms": "Si2–H10", "group": "H", "length_ang": 1.478, "bond_order": 0.87, "charge": -0.19, "angle_from_the_leaving_atom": 93}, {"atoms": "Si2–H11", "group": "H", "length_ang": 1.49, "bond_order": 0.87, "charge": -0.2, "angle_from_the_leaving_atom": 119}]}, {"point": "saddle 3", "what": "Between the two ends of its descents, Si2–F4 forms and Si2–B3 breaks.", "unstable_mode_per_cm": "88i", "that_mode_mostly_changes": ["Si2–F4"], "free_energy_at_25_C_kJ_per_mol": {"ωB97M-V": 72.4, "PBE0-D3(BJ)": 77.5, "r²SCAN-D4": 62.5, "LC-ωPBE-D3(BJ)": 83.0, "CCSD(T)": 76.5, "ωB97M-V in C-PCM": 68.6}, "energy_without_thermal_terms_by_ωB97M-V_kJ_per_mol": 3.5, "centre": "Si2", "centre's_charge": 1.24, "centre's_neighbours": [{"atoms": "Si2–B3", "group": "BH₄, which leaves", "length_ang": 2.568, "bond_order": 0.2, "charge": -0.35}, {"atoms": "Si2–O1", "group": "O", "length_ang": 1.586, "bond_order": 1.02, "charge": -1.08, "hydrogen_bonds_accepted": 2, "angle_from_the_leaving_atom": 122}, {"atoms": "Si2–F4", "group": "F", "length_ang": 2.588, "bond_order": 0.11, "charge": -0.67, "hydrogen_bonds_accepted": 3, "angle_from_the_leaving_atom": 148}, {"atoms": "Si2–H10", "group": "H", "length_ang": 1.474, "bond_order": 0.86, "charge": -0.2, "angle_from_the_leaving_atom": 87}, {"atoms": "Si2–H11", "group": "H", "length_ang": 1.473, "bond_order": 0.87, "charge": -0.19, "angle_from_the_leaving_atom": 87}], "other_imaginary_modes_counted_as_real_per_cm": ["15i"]}, {"point": "the products' complex", "molecules": "SiH₂OF⁻ + BH₄⁻ + NH₄⁺ + 3 H₂O", "free_energy_at_25_C_kJ_per_mol": {"ωB97M-V": -53.6, "PBE0-D3(BJ)": -43.4, "r²SCAN-D4": -57.6, "LC-ωPBE-D3(BJ)": -36.8, "CCSD(T)": -53.7, "ωB97M-V in C-PCM": -62.6}, "energy_without_thermal_terms_by_ωB97M-V_kJ_per_mol": -123.0, "centre": "Si2", "centre's_charge": 1.42, "centre's_neighbours": [{"atoms": "Si2–B3", "group": "BH₄, which leaves", "length_ang": 4.984, "bond_order": 0, "charge": -0.58}, {"atoms": "Si2–O1", "group": "O", "length_ang": 1.586, "bond_order": 0.98, "charge": -1.05, "hydrogen_bonds_accepted": 3}, {"atoms": "Si2–F4", "group": "F", "length_ang": 1.648, "bond_order": 0.57, "charge": -0.62, "hydrogen_bonds_accepted": 0}, {"atoms": "Si2–H10", "group": "H", "length_ang": 1.487, "bond_order": 0.85, "charge": -0.23}, {"atoms": "Si2–H11", "group": "H", "length_ang": 1.487, "bond_order": 0.85, "charge": -0.24}], "imaginary_modes_counted_as_real_per_cm": ["57i"]}], "barrier": {"at_25_C_kJ_per_mol": {"ωB97M-V": 137.7, "PBE0-D3(BJ)": 125.9, "r²SCAN-D4": 118.8, "LC-ωPBE-D3(BJ)": 139.4, "CCSD(T)": 140.5, "ωB97M-V in C-PCM": 123.1}, "range_over_the_methods_kJ_per_mol": 21.7, "that_range_as_percent_of_ωB97M-V's_barrier": 16, "by_ωB97M-V_it_runs": "from the separate reactants to saddle 1", "its_parts_by_ωB97M-V_kJ_per_mol": {"energy_in_a_vacuum": -109.1, "the_continuum": 181.6, "zero_point_energy": 3.4, "thermal_enthalpy": -7.7, "minus_T_times_entropy": 69.3}, "the_same_rise_by_the_structures'_B3LYP-D4_kJ_per_mol": 124.1}, "rates": [{"celsius": 25, "barrier_by_ωB97M-V_kJ_per_mol": 137.7, "log10_of_the_rate_per_second_with_1_mol_per_L_of_etchant_with_its_parts_together": {"ωB97M-V": -11.3, "PBE0-D3(BJ)": -9.3, "r²SCAN-D4": -8.0, "LC-ωPBE-D3(BJ)": -11.6, "CCSD(T)": -11.8, "ωB97M-V in C-PCM": -8.8}}, {"celsius": 80, "barrier_by_ωB97M-V_kJ_per_mol": 149.6, "log10_of_the_rate_per_second_with_1_mol_per_L_of_etchant_with_its_parts_together": {"ωB97M-V": -9.3, "PBE0-D3(BJ)": -7.5, "r²SCAN-D4": -6.5, "LC-ωPBE-D3(BJ)": -9.5, "CCSD(T)": -9.7, "ωB97M-V in C-PCM": -7.1}}], "net_reaction": {"about": "That bond's reaction with the neutral reagent, between separate molecules in the continuum with no explicit water, each at 1 mol/L but for water, which is pure. Against eight measured equilibria, ωB97M-V's net reactions are 28 kJ/mol (109%) too favourable for the four in which HF replaces a borate's OH, and 6 (47%) off on average for the rest. Against the NBS tables (Wagman et al., J. Phys. Chem. Ref. Data 11, Suppl. 2, 1982), ωB97M-V in SMD hydrates a lone HF 14 kJ/mol (43%) too weakly, and a water 4 kJ/mol (16%) too strongly, which by itself makes the side with HF too high.", "smiles": "F + [BH3-][SiH2]O >> O[SiH2]F + [BH4-]", "free_energy_at_25_C_kJ_per_mol": {"ωB97M-V": -135.4, "PBE0-D3(BJ)": -119.8, "r²SCAN-D4": -135.1, "LC-ωPBE-D3(BJ)": -126.3, "CCSD(T)": -134.0, "ωB97M-V in C-PCM": -132.2}, "energy_without_thermal_terms_by_ωB97M-V_kJ_per_mol": -133.1}, "starts_in_the_search": 8427, "series": ["SiH₂(OH) bound to a dopant, in which what changes is the group that leaves", "SiH₂(OH)–BH₃⁻ with each etchant"], "structures_ang": {"the separate cluster": ["B 1.036 -0.661 -0.185", "Si -0.645 0.398 -0.329", "O -1.423 0.702 1.164", "H 1.518 -0.784 -1.320", "H 0.787 -1.776 0.290", "H 1.832 -0.053 0.545", "H -1.763 -0.203 -1.136", "H -0.500 1.759 -0.964", "H -0.841 0.617 1.934"], "the reactants' complex": ["O -1.497 0.568 0.790", "Si -1.031 0.161 2.371", "B 0.537 -1.058 2.589", "F -1.430 -1.159 -1.164", "N 1.137 -1.435 -0.641", "O -1.268 0.667 -2.994", "O -0.246 2.274 -0.954", "O 2.238 1.162 -1.030", "H -1.509 -0.153 0.103", "H -2.288 -0.342 3.042", "H -0.864 1.525 2.982", "H 0.313 -2.148 2.046", "H 1.551 -0.543 2.103", "H 0.700 -1.231 3.804", "H 1.615 -0.535 -0.867", "H 0.116 -1.380 -0.925", "H 1.175 -1.575 0.382", "H 1.604 -2.212 -1.115", "H -2.161 0.884 -3.299", "H -1.387 -0.068 -2.326", "H -0.665 1.755 -0.223", "H -0.622 1.847 -1.759", "H 2.618 1.361 -1.899", "H 1.364 1.635 -1.015"], "saddle 1": ["O -1.493 -0.091 1.270", "Si -0.621 0.968 2.231", "B 1.318 1.250 1.817", "F -2.012 0.728 -1.092", "N 1.767 -0.882 -1.499", "O 0.488 1.497 -1.079", "O -1.642 -1.546 -2.282", "O -0.566 -2.488 0.151", "H -1.738 0.239 0.352", "H -1.385 2.258 2.284", "H -0.728 0.378 3.599", "H 1.728 2.006 2.684", "H 1.983 0.244 1.670", "H 1.714 2.089 0.894", "H 2.730 -0.887 -1.156", "H 1.789 -1.255 -2.450", "H 1.239 -1.548 -0.927", "H 0.972 0.637 -1.294", "H 1.036 1.700 0.399", "H -0.478 1.256 -1.119", "H -2.507 -1.910 -2.519", "H -1.836 -0.658 -1.865", "H -0.822 -1.691 0.667", "H -0.938 -2.296 -0.738"], "intermediate 1": ["O 0.733 -1.893 0.257", "Si 0.020 -1.349 -1.106", "B -2.073 -1.813 -1.798", "F 0.215 -0.758 2.400", "N 2.944 1.049 -0.444", "O 1.169 1.597 1.626", "O -1.152 2.474 0.544", "O -2.209 0.093 1.707", "H 0.523 -1.442 1.156", "H -0.063 0.120 -1.111", "H 0.737 -1.983 -2.222", "H -1.402 -1.120 -2.558", "H -3.017 -1.194 -1.359", "H -2.252 -2.926 -2.243", "H 2.507 1.190 -1.358", "H 3.265 0.077 -0.420", "H 1.812 1.392 0.887", "H 3.784 1.632 -0.429", "H -1.336 -0.259 2.009", "H -1.410 -2.042 -0.715", "H -1.411 3.278 1.018", "H -0.268 2.221 0.930", "H -1.973 0.941 1.275", "H 0.858 0.715 1.953"], "saddle 2": ["O -1.457 -0.324 1.052", "Si -1.850 -0.379 -0.501", "B -1.172 -1.983 -2.062", "F 1.197 2.221 2.035", "N 2.283 -1.056 -0.264", "O 1.380 2.532 -0.565", "O 0.850 -0.241 1.807", "O -1.473 2.280 2.173", "H -1.029 -1.752 -0.796", "H -1.286 0.746 -1.276", "H -3.299 -0.579 -0.691", "H -0.027 -1.883 -2.456", "H -1.667 -3.092 -2.030", "H -1.917 -1.153 -2.562", "H -1.619 1.384 1.800", "H 1.681 -1.137 -1.088", "H 3.029 -0.399 -0.506", "H 1.436 -0.564 1.011", "H 1.308 2.428 0.422", "H 0.587 2.099 -0.914", "H 2.724 -1.969 -0.130", "H -0.237 -0.297 1.450", "H -0.488 2.358 2.161", "H 1.045 0.757 1.932"], "intermediate 2": ["O -0.814 -0.176 -0.557", "Si -1.379 -1.520 -1.173", "B 0.293 -3.116 -0.564", "F 2.005 2.562 0.120", "N 1.463 0.127 0.918", "O -1.959 1.421 1.219", "O -0.024 3.443 1.573", "O 0.443 1.859 -1.934", "H 1.264 0.083 1.922", "H -1.210 -1.770 -2.620", "H -2.802 -1.782 -0.815", "H 0.831 -2.241 -1.216", "H 0.253 -4.185 -1.144", "H 0.646 -3.128 0.601", "H -0.979 -2.887 -0.390", "H 1.775 1.110 0.648", "H 0.587 -0.094 0.371", "H -1.568 0.780 0.557", "H -0.041 1.110 -1.510", "H -2.076 0.903 2.029", "H 0.747 3.142 1.026", "H -0.698 2.736 1.461", "H 2.194 -0.555 0.697", "H 1.047 2.178 -1.219"], "saddle 3": ["O 1.221 1.195 -0.112", "Si 1.059 -0.325 0.312", "B 2.522 -1.372 2.145", "F -0.853 -0.642 -1.404", "N -2.512 1.017 -0.260", "O -0.615 2.873 0.693", "O -1.248 -3.203 -1.137", "O 0.395 1.339 -2.701", "H 0.138 2.268 0.393", "H -0.108 -0.693 1.135", "H 1.576 -1.360 -0.599", "H 1.797 -2.288 1.790", "H 2.308 -0.997 3.288", "H 3.699 -1.548 1.866", "H -3.019 0.573 0.513", "H -1.886 0.302 -0.745", "H -0.542 3.667 0.141", "H -3.193 1.399 -0.924", "H -1.909 1.789 0.113", "H 2.247 -0.305 1.463", "H -1.084 -2.225 -1.233", "H -0.646 -3.485 -0.433", "H -0.172 0.564 -2.489", "H 0.825 1.456 -1.816"], "the products' complex": ["O 0.938 -0.701 1.172", "Si 1.378 -0.212 2.615", "B -1.115 2.727 -0.545", "F 0.063 0.123 3.550", "N -1.522 -0.556 0.067", "O 1.387 0.508 -1.176", "O 0.989 -3.069 -0.131", "O -0.079 -1.509 -2.303", "H -0.849 2.329 0.596", "H 2.109 -1.237 3.407", "H 2.136 1.067 2.617", "H -0.078 2.769 -1.228", "H -1.611 3.861 -0.498", "H -1.923 1.953 -1.084", "H -0.071 -1.549 -3.270", "H -2.306 -0.951 0.594", "H -0.611 -0.633 0.611", "H -1.697 0.443 -0.142", "H 1.292 0.108 -0.267", "H 0.822 1.306 -1.150", "H -1.399 -1.057 -0.826", "H 0.640 -2.735 -0.981", "H 0.491 -0.736 -2.054", "H 1.019 -2.249 0.428"]}, "run_times": ["search by a learned potential (OrbMol-v2) plus a model of solvation (24 atoms): 878 s on 32 vCPUs (AMD EPYC).", "convergence of saddles, with the descents to their ends, by B3LYP-D4 in C-PCM water, in PySCF, 3 runs (24 atoms): 409 to 745 s each on 8 vCPUs (AMD EPYC, Intel Xeon).", "relaxation of the lowest candidates by B3LYP-D4 in C-PCM water, in PySCF, 4 runs (24 atoms): 308 to 492 s each on 8 vCPUs (AMD EPYC, Intel Xeon).", "vibrations by B3LYP-D4 in C-PCM water, in PySCF, 7 runs (24 atoms): 315 to 506 s each on 16 vCPUs (AMD EPYC, Intel Xeon).", "search by a learned potential (OrbMol-v2) plus a model of solvation, 4 runs (2 to 9 atoms): 11 to 99 s each on 4 vCPUs (AMD EPYC, Intel Xeon).", "relaxation of the lowest candidates by B3LYP-D4 in C-PCM water, in PySCF, 5 runs (2 to 15 atoms): 12 to 152 s each on 4 vCPUs (AMD EPYC, Intel Xeon).", "vibrations by B3LYP-D4 in C-PCM water, in PySCF, 5 runs (2 to 15 atoms): 7 to 250 s each on 4 vCPUs (AMD EPYC).", "search by a learned potential (OrbMol-v2) plus a model of solvation (15 atoms): 397 s on 16 vCPUs (AMD EPYC).", "def2-TZVPD single points in PySCF, in four functionals in SMD water, and in ωB97M-V also in C-PCM and a vacuum, 12 runs (2 to 24 atoms): 11 to 610 s each on 4 vCPUs (AMD EPYC, Intel Xeon)."]}